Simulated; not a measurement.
{"formula": "Mn2Co2RhPtAl2", "space_group": "P-4m2", "property": "electric field gradients and quadrupole couplings", "method": {"name": "r²SCAN", "program": "dft", "known_error": "These runs use the DFT code's usual PAW data, as the ground state did."}, "notes": ["The gradients are for atoms at rest. Vzz is the tensor's principal value of largest size. A coupling is the size of eQVzz/h, for the isotope's tabulated quadrupole moment Q (Stone, IAEA, INDC(NDS)-0833, 2021). A site's number counts its element's sites in the structure's order.", "Spin–orbit coupling is left out, which can move the gradients at and beside Pt. In our tests it moved some heavy elements' by next to nothing, and Bi's in Bi₂Se₃ by over half.", "We haven't compared a gradient at Pt with measurement, so the known error doesn't cover it.", "The gradients are those of the magnetic state, whose order, uneven filling of the orbitals or slight distortion can give a site a gradient or an asymmetry that the structure's symmetry forbids. Where it makes a site's atoms differ, the largest is given. An NQR line leaves out the hyperfine field of that order, which would split it.", "The remaining notes are on the crystal's structure and ground state.", "r²SCAN puts the magnetic metals Cr, Fe and Co too low in energy beside many of their compounds, so one that has been made can seem unstable, most of all where that element is among its competing phases.", "r²SCAN can give a metal moments that are too large, or that the real one lacks, and can choose the wrong order."], "caution": "Some of these results are doubtful; see the notes after them.", "values": {"sites": {"Mn": {"Vzz_1e21_V_per_m2": 0.04}, "Co1": {"Vzz_1e21_V_per_m2": 1.95, "asymmetry": 0.0, "isotope": "59Co", "quadrupole_coupling_size_MHz": 19.8, "highest_NQR_line_MHz": 4.25}, "Co2": {"Vzz_1e21_V_per_m2": -1.75, "asymmetry": 0.0, "isotope": "59Co", "quadrupole_coupling_size_MHz": 17.8, "highest_NQR_line_MHz": 3.81}, "Rh": {"Vzz_1e21_V_per_m2": -0.18, "asymmetry": 0.0}, "Pt": {"Vzz_1e21_V_per_m2": 1.14, "asymmetry": 0.0, "Vzz_axis": "along c"}, "Al": {"Vzz_1e21_V_per_m2": 0.19, "asymmetry": 0.93, "isotope": "27Al", "quadrupole_coupling_size_MHz": 0.689, "highest_NQR_line_MHz": 0.184}}}, "structure": {"cell": {"a": 4.177, "c": 5.913}, "sites": [["Mn", "2g", 0, 0.5, 0.2453], ["Co", "1a", 0, 0, 0], ["Co", "1c", 0.5, 0.5, 0.5], ["Rh", "1b", 0.5, 0.5, 0], ["Pt", "1d", 0, 0, 0.5], ["Al", "2g", 0, 0.5, 0.7547]], "relaxed_in": "r²SCAN", "starting_structure": "a calculated one from the Open Quantum Materials Database"}, "ground_state": {"method": "r²SCAN", "program": "dft", "energy_above_hull_meV_per_atom": 49, "magnetic_order": "ferromagnetic"}, "notes_on_the_results": {"notes": ["At Pt, a coarser mesh of k-points changes the gradient by 5%.", "By Löwdin's projections in the DFT code, Pt's d orbitals hold 9.03 electrons, and dxy + dx²−y² − (dxz + dyz)/2 − dz² is 0.00, with z along the axis of Vzz. These counts move charge from anions to cations, so they compare only between sites with like neighbours, and to about 0.03 electron. A positive imbalance makes Vzz more positive, but uneven p orbitals, which aren't counted, often outweigh it.", "The gradient at Pt is what is left of large parts that cancel.", "At Mn, Co1, Co2, Rh and Al, a coarser mesh of k-points may change the gradient by up to a quarter, or by 0.04 × 10²¹ V/m² where it is small.", "At Mn the asymmetry comes out as 0.10, and 55Mn's coupling and highest NQR line as 0.286 and 0.086 MHz. Only Vzz is given as a value, and it shows only that the gradient is near zero, since in a metal so small a one may be mostly the k-mesh's noise.", "Where the asymmetry is near 1, Vzz's sign and axis say little."]}, "run_times": {"this_property": ["r²SCAN single point with electric field gradients (8 atoms, 3,872 k-points, spin-polarised): 99 s on 16 vCPUs (Intel Xeon).", "r²SCAN single point with electric field gradients on a coarser k-mesh as a check (8 atoms, 1,792 k-points, spin-polarised): 2.2 min on 4 vCPUs (Intel Xeon).", "r²SCAN single point (8 atoms, 864 k-points, spin-polarised): 1.8 min on 4 vCPUs (AMD EPYC).", "Together these used 43 vCPU-minutes."]}}